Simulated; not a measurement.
{"formula": "Ti4NiRh3", "space_group": "P4/mmm", "property": "plasma frequency and Fermi velocity", "method": {"name": "r²SCAN", "program": "The DFT code and BoltzTraP2 26.3.1", "known_error": "In our tests on 28 metals, its plasma frequencies missed the measured ones by 13% in the median and were mostly too high, most of all in the magnets Fe and FeSn, at 1.7 and 2.6 times the measured."}, "notes": ["BoltzTraP2 interpolated the bands from 2783 irreducible k-points. The sums over the Fermi surface are at 300 K, without spin–orbit coupling. The plasma frequency is Drude's, unscreened. All electrons are taken to have one mean free path λ, which isn't calculated. Correlations that make electrons heavier are left out."], "structure": {"cell": {"a": 2.965, "c": 13.084}, "sites": [["Ti", "2g", 0, 0, 0.1162], ["Ti", "2g", 0, 0, 0.3716], ["Ni", "1c", 0.5, 0.5, 0], ["Rh", "1d", 0.5, 0.5, 0.5], ["Rh", "2h", 0.5, 0.5, 0.2419]], "relaxed_in": "r²SCAN", "starting_structure": "a calculated one from the Alexandria database"}, "values": {"plasma_frequency_eV": 4.67, "rms_fermi_velocity_1e5_m_per_s": 3.22, "resistivity_times_mean_free_path_1e-16_ohm_m2": 7.88, "lowest_plasma_frequency_eV": 4.56, "highest_plasma_frequency_eV": 4.87, "resistivity_times_mean_free_path_along_best_axis_1e-16_ohm_m2": 7.55, "resistivity_times_mean_free_path_along_worst_axis_1e-16_ohm_m2": 8.06}, "ground_state": {"method": "r²SCAN", "program": "dft", "energy_above_hull_meV_per_atom": 43, "magnetic_order": "none"}, "notes_on_the_results": {"notes": ["The plasma frequency is 4.56 eV in the ab plane and 4.87 along c, with a root mean square of 4.67. On their own k-mesh, these sums have 1.16 states per eV and atom at the Fermi level.", "The resistivity times λ is 8.06 × 10⁻¹⁶ Ω m² in the ab plane and 7.55 along c, with a harmonic mean of 7.88."]}, "run_times": {"this_property": ["r²SCAN single point with band energies, 2 runs (8 atoms, 507 k-points): 13 s (bands at 84 k-points) and 19 s (bands at 198 k-points) on 4 vCPUs (AMD EPYC).", "r²SCAN single point with band energies, 9 runs (8 atoms, 507 k-points): from 10 s (bands at 432 k-points) to 17 s (bands at 928 k-points) on 16 vCPUs (AMD EPYC), summing to 2.0 min.", "BoltzTraP2, band interpolation and Boltzmann transport, 5 runs (8 atoms): from 6 s (10 bands, 84 irreducible k-points) to 91 s (11 bands, 2,783 irreducible k-points) on 4 vCPUs (AMD EPYC), summing to 2.2 min.", "Together these used 42 vCPU-minutes."]}}